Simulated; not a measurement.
{"formula": "Zn2Ge2AsP3", "space_group": "C2", "property": "point defect", "of": {"defect": "As vacancy"}, "method": {"name": "HSE06 supercell at one k-point, with the atoms held where r²SCAN left them after a search in PBEsol, and corrected for its size", "program": "VASP 6.6.1, with our DFT code for the band gap and the permittivities, and pydefect 0.10.1 for the correction", "known_error": "Seven anion vacancies' levels were 0.5 eV from measured ones on average."}, "notes": ["Charges from +3 to −1 were calculated, in a supercell of 48 atoms whose images lie 10.2 Å apart. There, at one mean-value k-point, away from Γ, VASP relaxed twelve defect structures with PBEsol, and then, with r²SCAN, the best at each charge that the defect held. A relaxation stops, often at its first step in the second functional, once it is predicted to gain under 4 meV more in the first or 8 meV in the second, and that gain is counted. One that runs out of steps may have up to 50 meV left. The size correction (after Kumagai and Oba) uses a static permittivity of 12.6 to 13.0 by axis.", "The remaining notes are on the crystal's structure and ground state.", "The gap in r²SCAN is typically 20 to 30% too narrow, by our tests."], "caution": "Some of these results are doubtful; see the notes after them.", "structure": {"cell": {"a": 12.142, "b": 5.493, "c": 5.511, "beta": 116.76}, "sites": [["Zn", "4c", 0.1291, 0, 0.8699], ["Ge", "4c", 0.1263, 0.5134, 0.381], ["As", "2a", 0, 0.2564, 0], ["P", "2b", 0, 0.7553, 0.5], ["P", "4c", 0.2501, 0.2594, 0.7441]], "relaxed_in": "r²SCAN", "starting_structure": "a calculated one from the Open Quantum Materials Database"}, "values": {"host_band_gap_eV": 1.8, "stable_charges": null, "transition_levels": [{"charges": "+1/0", "above_valence_band_eV": null, "below_conduction_band_eV": null}, {"charges": "0/-1", "above_valence_band_eV": 0.64, "below_conduction_band_eV": 1.16}]}, "ground_state": {"method": "r²SCAN", "program": "our DFT code", "energy_above_hull_meV_per_atom": 4, "magnetic_order": "none"}, "notes_on_the_results": {"notes": ["VASP then ran HSE06 on three of the defect's structures and on the perfect cell, with the atoms held. Those are the states that were stable in r²SCAN or might become so, and the hybrid hasn't tested any other charge. The valence-band top is the perfect cell's highest level, moved by r²SCAN's step from its k-point to the true top, and the gap of 1.8 eV is HSE06's by our DFT code.", "A carrier is widely spread in the hybrid. In so small a cell its exchange with itself and the size correction then make its level too deep, so that isn't settled.", "As the Fermi level rises through the gap, the defect's charge seems to go from +1 to 0, then −1. (+1/0) isn't settled, and came out 0.26 eV above the valence-band top and 1.54 eV below the conduction-band bottom. (0/−1) lies 0.64 eV above the valence-band top and 1.16 eV below the conduction-band bottom.", "Counting from the valence-band top, the study from r²SCAN's energies, in the same gap, has (0/−1) at 0.65 eV.", "At a charge of +1, its 2 nearest Ge (at first 2.42 Å away) move about 0.25 Å inwards, and its 2 nearest Zn (at first 2.44 Å away) move about 0.25 Å outwards. At a charge of 0, with one unpaired electron and 47% of the atoms' spin on two Ge, its 2 nearest Ge (at first 2.42 Å away) move about 0.3 Å inwards, and its 2 nearest Zn (at first 2.44 Å away) move about 0.2 Å outwards. At a charge of −1, its 2 nearest Ge (at first 2.42 Å away) move about 0.4 Å inwards, and its 2 nearest Zn (at first 2.44 Å away) move about 0.15 Å outwards.", "At a charge of +1 a carrier has a wide orbital, which in so small a cell gains up to 0.13 eV too much by exchange with itself, so it may be bound that much less.", "The study in r²SCAN has these doubts, which the hybrid hasn't tested. With the Fermi level at the valence-band top, P on As's site and a distant vacancy of P together cost 0.6 eV less, so there this vacancy may turn into such a pair."]}, "run_times": {"this_property": ["Our DFT code, r²SCAN single point (8 atoms, 60 k-points): 5 s on 4 vCPUs (AMD EPYC 9R45).", "Our DFT code, HSE06 single point with band energies (8 atoms, 5×5×5 k-mesh, bands at 4 k-points): 97 s on 16 vCPUs (AMD EPYC).", "Our DFT code, r²SCAN single point with band energies (8 atoms, 128 k-points, bands at 4 k-points): 7 s on 4 vCPUs (AMD EPYC 9R45).", "Our DFT code, r²SCAN DFPT Γ-point phonons, permittivity and Born charges with their ground state (8 atoms, 96 k-points, 384-point k-mesh for the density and further k-points of its own for the field's response): 97 s on 16 vCPUs (AMD EPYC).", "pydefect, finite-size charge corrections, 13 runs: 2 to 3 s each on 4 vCPUs (AMD EPYC), summing to 33 s.", "Its runs, timed or not, include those on the perfect crystal, and the semilocal search for the defect's structures."]}}